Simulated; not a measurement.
{"formula": "Y2VO4(AsO4)", "space_group": "I-4m2", "property": "Seebeck coefficient against doping and temperature", "of": {"carriers": "electrons"}, "method": {"name": "Boltzmann equation at a constant relaxation time, on r²SCAN's bands with spin–orbit coupling", "program": "The DFT code and BoltzTraP2 26.3.1", "known_error": "In our only tests with gaps over 1 eV in r²SCAN, on three oxides and TiCoSb, whose gaps reach 2.2 eV, it fell short of all 14 measured coefficients, typically by a third."}, "notes": ["BoltzTraP2 interpolated the bands from 103 k-points that symmetry leaves distinct, and misses further points near the edges by about 1 meV.", "Each mass is that of one parabolic band with as many electrons and the same conductivity or Seebeck coefficient.", "The values without an axis are for grains of all orientations side by side.", "While one sign of carrier conducts, the coefficient depends on how the relaxation time changes with energy, and not on its length. The second set of values has scattering in proportion to the density of states, which in doped crystals missed measurements by more, nearly always falling short, and sometimes had the wrong sign.", "The highest power factor is sought among the dopings of 10¹⁷ to 10²¹ per cm³ that give the coefficient the carriers' own sign, and leave the Fermi level within 0.5 eV of the gap.", "Doping only moves the Fermi level in the static crystal's bands, which is crude at 10²¹ per cm³. Phonon drag and polarons are left out, and whether the crystal can be so doped or so heated isn't calculated.", "The remaining notes are on the crystal's structure and ground state.", "In our tests on thirteen oxides of pentavalent V, the gap in r²SCAN was from 13% narrower than the measured one to 30% wider, and more often wider."], "values": {"net_doping_per_cm3": [1e+18, 1e+19, 1e+20, 1e+21], "seebeck_coefficient_microvolt_per_K": {"300 K": [-599, -402, -211, -64], "600 K": [-693, -495, -300, -125], "900 K": [-753, -555, -358, -170]}, "seebeck_coefficient_with_scattering_by_density_of_states_microvolt_per_K": {"300 K": [-542, -345, -160, -15], "600 K": [-631, -433, -237, -57], "900 K": [-690, -492, -295, -104]}, "seebeck_coefficient_by_axis_microvolt_per_K": {"a": {"300 K": [-600, -402, -212, -60], "600 K": [-687, -489, -293, -113], "900 K": [-742, -544, -347, -157]}, "c": {"300 K": [-597, -400, -210, -75], "600 K": [-708, -510, -316, -153], "900 K": [-777, -579, -382, -198]}}, "conductivity_over_relaxation_time_1e18_per_ohm_m_s": {"300 K": [0.011, 0.11, 1.1, 8.7], "600 K": [0.0085, 0.085, 0.83, 6.3], "900 K": [0.0054, 0.054, 0.53, 4.3]}, "conductivity_over_relaxation_time_by_axis_1e18_per_ohm_m_s": {"a": {"300 K": [0.012, 0.12, 1.2, 9.5], "600 K": [0.0091, 0.091, 0.88, 6.6], "900 K": [0.0056, 0.055, 0.54, 4.3]}, "c": {"300 K": [0.0094, 0.094, 0.91, 7.2], "600 K": [0.0073, 0.073, 0.71, 5.8], "900 K": [0.0051, 0.051, 0.5, 4.3]}}, "fermi_level_above_the_conduction_band_bottom_eV": {"300 K": [-0.12, -0.06, 0.01, 0.13], "600 K": [-0.3, -0.18, -0.06, 0.1], "900 K": [-0.52, -0.34, -0.16, 0.04]}, "conductivity_mass_in_electron_masses": {"300 K": [2.5, 2.5, 2.5, 3.2], "600 K": [3.3, 3.3, 3.4, 4.4], "900 K": [5.2, 5.2, 5.4, 6.5]}, "seebeck_mass_in_electron_masses": {"300 K": [2.3, 2.3, 2.3, 2.2], "600 K": [2.4, 2.4, 2.4, 2.4], "900 K": [2.5, 2.5, 2.5, 2.5]}, "highest_power_factor_over_relaxation_time_1e10_W_per_m_K2_s": {"300 K": 5.5, "600 K": 11, "900 K": 13}, "doping_at_that_power_factor_per_cm3": {"300 K": 2e+20, "600 K": 5e+20, "900 K": 8e+20}, "seebeck_coefficient_at_that_power_factor_microvolt_per_K": {"300 K": -148, "600 K": -170, "900 K": -185}, "gap_of_these_bands_eV": 3.84}, "structure": {"cell": {"a": 7.099, "c": 6.291}, "sites": [["Y", "2a", 0, 0, 0], ["Y", "2c", 0, 0.5, 0.25], ["V", "2b", 0, 0, 0.5], ["As", "2d", 0, 0.5, 0.75], ["O", "8i", 0.1837, 0, 0.6747], ["O", "8i", 0.3187, 0, 0.0765]], "relaxed_in": "r²SCAN", "starting_structure": "a calculated one, made by putting other elements into a structure from the Materials Project or the Crystallography Open Database and relaxing it with the learned potential PET-OMat"}, "ground_state": {"method": "r²SCAN", "program": "dft", "energy_above_hull_meV_per_atom": 0, "magnetic_order": "none"}, "notes_on_the_results": {"notes": ["The bands have a gap of 3.84 eV, against a gap of 3.84 eV without spin–orbit coupling.", "Within 0.3 eV of their bottom, the conduction bands have minima at Γ (one valley) and at a point near k = (0.44, 0.01, 0) (4 valleys, 0.28 eV higher). Here k is in the reciprocal axes of the conventional cell. Valleys with a barrier of under 15 meV between them count as one."]}, "run_times": {"this_property": ["r²SCAN+SOC single point with band energies, 2 runs (12 atoms, 4×4×4 k-mesh): 12 s (bands at 36 k-points) and 23 s (bands at 91 k-points) on 16 vCPUs (AMD EPYC).", "BoltzTraP2, band interpolation and Boltzmann transport (12 atoms, 26 bands, 103 irreducible k-points): 11 s on 4 vCPUs (AMD EPYC).", "BoltzTraP2, band interpolation and search for valleys (12 atoms, 26 bands, 103 irreducible k-points): 3 s on 4 vCPUs (AMD EPYC).", "Together these used 10 vCPU-minutes."]}}